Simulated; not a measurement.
{"formula": "Nb3Pb", "space_group": "Pm-3n", "property": "relaxed structure and ground state", "method": {"name": "r²SCAN+D4", "program": "dft", "in_general": "The crystal is relaxed with density functional theory in a plane-wave PAW code, using r²SCAN+D4, with spin. That is r²SCAN, a meta-GGA functional, with the D4 correction for dispersion forces. DFT starts from a learned potential's guess (PET-MAD or PET-OMat) where that lies near the starting structure, and from the starting structure too where the guess goes far. A few collinear magnetic orders are tried wherever a moment survives, and the relaxation keeps the starting symmetry unless such an order lowers it. All this is at 0 K, for perfectly ordered crystals, without zero-point energy, spin–orbit coupling or a Hubbard U. D4 adds an attraction between pairs of atoms, whose strength goes by their elements, their numbers of neighbours and their estimated charges, and a term for triples. For many elements the pairs' strength can change abruptly with the number of neighbours, which put steps of up to 40 meV per atom in the energies of their measured crystals as we scaled the cells. Such steps turned up with Be, Na, Mg, K, Ca, Cr, Mn, Fe, Co, Ni, Rb, Sr, Tc, Ru, Pd, In, Sn, Cs, Ba, Eu, Re, Os, Tl and Pb, though seldom with some of them. Smaller ones, of up to about 7 meV per atom, also turned up with some of the other elements, most often Mo and W."}, "notes": ["This is the lowest state found from seven collinear starts.", "The dispersion term of r²SCAN+D4 can change abruptly with an atom's number of neighbours. As we scaled measured crystals' cells, this put steps of up to 13 meV per atom in the energies of some with Pb. We didn't check this crystal or its elements' references for such a step. One could make its cell and energy wrong."], "caution": "Some of these results are doubtful; see the notes after them.", "values": {"volume_Å3_per_atom": 19.06, "density_g_per_cm3": 10.59, "formation_energy_eV_per_atom": 0.019, "band_gap_eV": 0.0, "magnetic_order": "ferromagnetic", "net_spin_moment_μB_per_formula_unit": 0.32, "largest_atomic_spin_moment_μB": 0.06}, "structure": {"cell": {"a": 5.342}, "sites": [["Nb", "6c", 0.25, 0, 0.5], ["Pb", "2a", 0, 0, 0]], "relaxed_in": "r²SCAN+D4", "starting_structure": "a measured one from the Crystallography Open Database", "before_relaxation": {"space_group": "Pm-3n", "cell": {"a": 5.27}, "sites": [["Nb", "6c", 0.25, 0, 0.5], ["Pb", "2a", 0, 0, 0]]}}, "measured": ["Measured at an unlisted temperature: a = 5.270 Å (Monatshefte für Chemie 94, 473, 1963; COD 1523834). The relaxed volume is 4.2% larger."], "notes_on_the_results": {"notes": ["Relaxed Nb₃Pb: space group Pm-3n, 8 atoms in the primitive cell, 19.06 Å³ per atom, 10.59 g/cm³", "Neighbours: Nb has 10 Nb (2 at 2.67 and 8 at 3.27 Å) and 4 Pb at 2.99 Å. Pb has 12 Nb at 2.99 Å [icosahedron].", "Formation energy: 0.019 eV per atom, from bcc Nb (space group Im-3m) and fcc Pb (space group Fm-3m).", "Magnetism: ferromagnetic, with a net moment of 0.32 μB per formula unit (μ₀M = 0.049 T). The moments within atomic spheres, whose radii are about 0.4 of each atom's shortest bond and so grow with it, are Nb 0.06 μB. DFT often gives a metal weak moments that the real one lacks, so these may not be real.", "Band gap (r²SCAN+D4): none, so it is a metal. The density of states at the Fermi level, averaged over about 0.1 eV, is 1.48 per eV per atom. Its spin polarisation is 16%, in favour of the minority spin."]}, "run_times": {"this_calculation": ["r²SCAN+D4 single point, 8 runs: from 5 s (8 atoms, 256 k-points, light settings) to 31 s (16 atoms, 128 k-points, spin-polarised, light settings) on 4 vCPUs, summing to 2.2 min.", "r²SCAN+D4 single point (16 atoms, 128 k-points, spin-polarised, light settings): 11 s on 16 vCPUs (Intel Xeon).", "r²SCAN+D4 relaxation, 2 runs (8 atoms, 256 k-points, spin-polarised, 4 steps): 14 to 40 s each on 4 vCPUs.", "r²SCAN+D4 single point with band energies, 2 runs (8 atoms, 9×9×9 k-mesh, bands at 68 k-points, spin-polarised): 9 to 24 s each on 16 vCPUs (Intel Xeon).", "Together these used 24 vCPU-minutes."]}}